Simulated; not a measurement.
{"formula": "La5Sc4Si4", "space_group": "I4/m", "property": "a calculation that gave no result", "of": {"calculation": "a calculation of field gradients", "settings": {"element": "Sc", "spin_orbit": false}}, "method": {"name": "a calculation of field gradients, for the crystal as relaxed in r²SCAN", "program": "dft"}, "notes": ["The remaining notes are on the crystal's structure and ground state.", "r²SCAN can give a metal moments that are too large, or that the real one lacks, and can choose the wrong order."], "caution": "The crystal's structure or ground state is in some doubt; see the notes after the results.", "structure": {"cell": {"a": 12.684, "c": 4.301}, "sites": [["La", "2a", 0, 0, 0], ["La", "8h", 0.2974, 0.3659, 0], ["Sc", "8h", 0.1014, 0.586, 0], ["Si", "8h", 0.0553, 0.2546, 0]], "relaxed_in": "r²SCAN", "starting_structure": "a calculated one from the Alexandria database"}, "ground_state": {"method": "r²SCAN", "program": "dft", "energy_above_hull_meV_per_atom": 60, "magnetic_order": "antiferromagnetic", "kind_of_order_is_decided_in_this_method": false}, "notes_on_the_results": {"notes": ["The electrons settled in another state when they were calculated again.", "The remaining notes are on the crystal's structure and ground state.", "The magnetic order is undecided, since the lowest states are too close to rank with confidence.", "In its magnetic order, a distortion strains the crystal by up to 0.8% and shifts atoms by up to 0.02 Å, which is averaged out in the structure that is given."]}, "run_times": {"this_calculation": ["r²SCAN single point with electric field gradients, 3 runs (13 atoms, spin-polarised): from 10 min (300 k-points) to 21 min (576 k-points) on 16 vCPUs, summing to 44 min."]}}